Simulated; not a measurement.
{"formula": "Y4CoNi3", "space_group": "Pmm2", "property": "magnetic moments under pressure", "method": {"name": "r²SCAN, from cells of slightly less and more volume with the shape and atoms relaxed, at 0 K", "program": "dft", "known_error": "In our tests of r²SCAN on three strongly magnetic metals, the net moment's fall with pressure was within 12% of the measured one in two of them, but three times too small in YFe₂, and in 29 crystals whose d ln m/d ln V was 1 or more, another meta-GGA found no magnetic order in half, and typically differed by a factor of two in the rest."}, "notes": ["The remaining notes are on the crystal's structure and ground state.", "r²SCAN puts the magnetic metals Cr, Fe and Co too low in energy beside many of their compounds, so one that has been made can seem unstable, most of all where that element is among its competing phases.", "r²SCAN can give a metal moments that are too large, or that the real one lacks, and can choose the wrong order."], "structure": {"cell": {"a": 3.838, "b": 3.944, "c": 10.788}, "sites": [["Y", "1a", 0, 0, 0], ["Y", "1b", 0, 0.5, 0.2755], ["Y", "1c", 0.5, 0, 0.4954], ["Y", "1d", 0.5, 0.5, 0.7811], ["Co", "1a", 0, 0, 0.6979], ["Ni", "1b", 0, 0.5, 0.5695], ["Ni", "1c", 0.5, 0, 0.2056], ["Ni", "1d", 0.5, 0.5, 0.0724]], "relaxed_in": "r²SCAN", "starting_structure": "a calculated one from the Alexandria database"}, "values": {"log_moment_slope_with_log_volume": 1.53, "hydrostatic_bulk_modulus_GPa": 71.6}, "ground_state": {"method": "r²SCAN", "program": "dft", "energy_above_hull_meV_per_atom": 28, "magnetic_order": "antiferromagnetic"}, "notes_on_the_results": {"notes": ["With 2% less and more volume (steps of 0.02 in ln V), and the shape and atoms relaxed, in the same magnetic order, the pressure changes by +1.50 and −1.37 GPa, which is a bulk modulus of 71.6 GPa. Each 1% of volume changes a by 0.26%, b by 0.15% and c by 0.58%.", "The integral of the spin density's size, which is 0.36 μB per atom, changes by −3.22% when squeezed and by +2.88% when stretched, so d ln m/d ln V is 1.53."]}, "run_times": {"this_property": ["r²SCAN relaxation in a fixed cell, 8 runs (16 atoms, 308 k-points, spin-polarised): from 67 s (2 steps) to 2.2 min (4 steps) on 16 vCPUs (AMD EPYC), summing to 14 min."]}}